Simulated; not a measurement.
{"formula": "La2GeS5", "space_group": "P2_1/c", "property": "electronic permittivity and Born charges", "method": {"name": "HSE06 perturbation theory, with the ions held, on the structure from r²SCAN", "program": "dft", "known_error": "In our tests of HSE06 on 19 crystals without moments, the electronic permittivity was typically 2% from the measured one, and at worst 35% too low."}, "notes": ["The indices and the reflectance, at normal incidence, hold well below the gap and above the vibrations, and the polarisability is by Clausius and Mossotti's relation. A single permittivity is a mean over directions, and the single index and the reflectance follow from the mean electronic permittivity. The principal indices are listed lowest first, and the birefringence is their spread.", "Tensors have x along a and y in the plane of a and b, and a Born tensor is that of the atom at its site's listed position, with a row for each direction of the field. An element's sites are numbered in the structure's order.", "The structure's stability wasn't tested in HSE06.", "The remaining notes are on the crystal's structure and ground state.", "The gap in r²SCAN is typically 20 to 30% too narrow, by our tests."], "caution": "The crystal's structure or ground state is in some doubt; see the notes after the results.", "structure": {"cell": {"a": 7.697, "b": 12.791, "c": 7.961, "beta": 101.33}, "sites": [["La", "4e", 0.1594, 0.1667, 0.1333], ["La", "4e", 0.2394, 0.5933, 0.0423], ["Ge", "4e", 0.338, 0.6166, 0.5921], ["S", "4e", 0.1297, 0.7054, 0.6966], ["S", "4e", 0.1365, 0.1206, 0.4979], ["S", "4e", 0.1713, 0.5272, 0.3823], ["S", "4e", 0.4198, 0.0068, 0.2827], ["S", "4e", 0.4641, 0.2319, 0.9511]], "relaxed_in": "r²SCAN", "starting_structure": "a measured one from the Crystallography Open Database"}, "values": {"electronic_permittivity": 6.17, "refractive_index": 2.48, "principal_refractive_indices": [2.422, 2.501, 2.526], "birefringence": 0.104, "reflectance_below_the_gap": 0.181, "electronic_polarisability_Å3_per_formula_unit": 29.0, "electronic_permittivity_tensor": [[6.25, 0, -0.06], [0, 6.38, 0], [-0.06, 0, 5.87]], "born_charges_e": [{"site": "La1", "mean": 4.22, "tensor": [[4.3, 0, -0.09], [-0.36, 4.34, -0.29], [-0.07, -0.43, 4.01]]}, {"site": "La2", "mean": 4.11, "tensor": [[4.0, -0.02, 0.03], [-0.23, 4.26, 0.14], [-0.13, 0.07, 4.08]]}, {"site": "Ge", "mean": 2.88, "tensor": [[2.88, 0.16, -0.11], [-0.05, 3.15, -0.23], [0.15, -0.03, 2.6]]}, {"site": "S1", "mean": -2.32, "tensor": [[-2.39, 0.47, 0.4], [0.5, -2.14, 0.01], [0.36, -0.06, -2.44]]}, {"site": "S2", "mean": -2.8, "tensor": [[-2.61, -0.01, 0.13], [-0.06, -3.51, 0.07], [0.21, -0.05, -2.27]]}, {"site": "S3", "mean": -2.0, "tensor": [[-1.8, -0.07, -0.08], [-0.14, -1.82, 0.25], [-0.22, 0.21, -2.37]]}, {"site": "S4", "mean": -2.15, "tensor": [[-1.94, -0.37, -0.42], [-0.28, -2.35, -0.37], [-0.4, -0.25, -2.15]]}, {"site": "S5", "mean": -1.95, "tensor": [[-2.45, 0.01, 0.13], [-0.16, -1.93, 0.2], [0.1, 0.18, -1.46]]}]}, "ground_state": {"method": "r²SCAN", "program": "dft", "energy_above_hull_meV_per_atom": 0, "magnetic_order": "none"}, "notes_on_the_results": {"notes": ["The remaining notes are on the crystal's structure and ground state.", "Learned potentials relaxed some other structures of this formula and put them higher, and DFT didn't calculate them, so one may still be lower."]}, "run_times": {"this_property": ["HSE06 single point (32 atoms, 8 k-points): 41 s on 16 vCPUs (AMD EPYC).", "HSE06 DFPT permittivity and Born charges with their ground state (32 atoms, 8 k-points, further k-points of its own for the field's response): 3.3 min on 32 vCPUs (AMD EPYC).", "Together these used 2.0 vCPU-hours."]}}